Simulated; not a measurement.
{"formula": "MgFeTiO4", "space_group": "P4_1", "property": "relaxed structure and formation energy", "method": {"name": "r²SCAN+U (U = 2.5 eV on Fe and 1.4 eV on Ti)", "program": "dft", "known_error": "On oxides and halides with a U in our tests, it missed measured formation enthalpies by 0.03 eV per atom and volumes by 1% on average. Its competing phases and elements may have used any of our builds. Put on one zero, their energies agreed within 0.13 meV per atom in nine of ten, but about one magnetic run in fifty ended in another state."}, "notes": ["A learned potential took the relaxation's first steps, and DFT finished it. No distortion of lower symmetry was looked for, except any that an order of spins or orbitals brings, so the crystal may be unstable against one.", "The hull is built from a list of measured and predicted phases of these elements, in the same method. Most of those were relaxed by a learned potential and then loosely by DFT, which in a few left the potential's cell as it was.", "The energies of the metals with a U, and of O₂, F₂ and Cl₂, each have a shift that is fitted to measured formation enthalpies.", "A label such as O1 counts that element's sites, in the structure's order.", "The formation energy is relative to hcp Mg, Fe's fitted energy, Ti's fitted energy and O₂'s fitted energy.", "Its gap is called direct or indirect in the zone of the magnetic cell, which is twice as large as the crystal's primitive cell and folds its bands.", "In our tests on oxides, the gap in r²SCAN with a U missed measured ones by 0.5 eV on average, and was about as often too wide as too narrow.", "r²SCAN+U can choose the wrong magnetic order, or give one to a crystal that really has none.", "With a U, an order of the d orbitals can distort a crystal far more than it really does."], "caution": "Some of these results are doubtful; see the notes after them.", "values": {"formation_energy_eV_per_atom": -2.711, "energy_above_hull_meV_per_atom": 23, "band_gap_eV": 1.8, "gap_is_direct": false, "least_direct_gap_eV": 1.82, "density_g_per_cm3": 4.13, "volume_Å3_per_atom": 11.04, "magnetic_order": "antiferromagnetic", "kind_of_order_is_decided_in_this_method": true, "net_moment_μB_per_formula_unit": 0.0, "dimensions_of_bonding": 3, "is_polar": true, "nearest_neighbours_Å": {"Ti–O": 1.88, "Mg–O": 1.97, "Fe–O": 2.03}, "neighbours": {"Mg": "4 O (1 at 1.97, 2 at 1.98 and 1 at 1.99 Å) [MgO₄ tetrahedron]", "Fe": "6 O at 2.03 to 2.22 Å [FeO₆ octahedron, angles 80 to 100°]", "Ti": "6 O at 1.88 to 2.08 Å [TiO₆ octahedron, uneven bonds, angles 79 to 97°]", "O1 and O2": "2 Ti at 1.94 to 2.08 Å, 1 Mg at 1.98 to 1.99 Å and 1 Fe at 2.10 to 2.20 Å", "O3 and O4": "1 Ti at 1.88 to 1.91 Å, 1 Mg at 1.97 to 1.98 Å and 2 Fe at 2.03 to 2.22 Å"}, "shortest_distances_of_other_pairs_Å": {"Fe–Ti": 2.9, "Fe–Fe": 3.0, "Ti–Ti": 3.09, "Mg–Ti": 3.44, "Mg–Fe": 3.5, "Mg–Mg": 3.65}, "lowest_mixture_of_other_formulas": [{"formula": "MgTiO3", "space_group": "R-3", "share_of_atoms": 0.714, "formation_energy_eV_per_atom": -3.251, "structure_is_from": "the Materials Project"}, {"formula": "Fe3O4", "space_group": "Imma", "share_of_atoms": 0.25, "formation_energy_eV_per_atom": -1.65, "structure_is_from": "the Materials Project"}, {"formula": "Fe", "share_of_atoms": 0.036}], "energy_above_that_mixture_meV_per_atom": 23}, "structure": {"cell": {"a": 6.041, "c": 8.471}, "sites": [["Mg", "4a", 0.2409, 0.2505, 0], ["Fe", "4a", 0.2506, 0.4966, 0.3781], ["Ti", "4a", 0.0039, 0.2632, 0.6204], ["O", "4a", 0.0085, 0.2257, 0.3934], ["O", "4a", 0.0236, 0.7576, 0.3592], ["O", "4a", 0.2273, 0.4791, 0.6318], ["O", "4a", 0.2394, 0.5338, 0.118]], "relaxed_in": "r²SCAN+U (U = 2.5 eV on Fe and 1.4 eV on Ti)", "before_relaxation": {"source": "a calculated one from the Open Quantum Materials Database", "space_group": "P4_122", "cell": {"a": 6.025, "c": 8.454}, "sites": [["Mg", "4c", 0.2543, 0.2543, 0.375], ["Fe", "4a", 0, 0.2514, 0], ["Ti", "4b", 0.5, 0.2377, 0], ["O", "8d", 0.0242, 0.2652, 0.7451], ["O", "8d", 0.2656, 0.4866, 0.9836]]}}, "notes_on_the_results": {"notes": ["The crystal's relaxation began in space group P4_122 with 28 atoms in the primitive cell, and didn't keep that symmetry.", "Through its 4 O, Mg shares corners with 6 Fe and 6 Ti. Through its 6 O, Fe shares edges with 2 Fe and 4 Ti, and corners with 6 Mg. Through its 6 O, Ti shares edges with 4 Fe and 2 Ti, and corners with 6 Mg.", "Another structure of this formula, one from the Materials Project in space group Cm, lies 64 meV per atom above the crystal.", "The lowest calculated mixture of competing phases rests on the fitted energy of Fe, with which that metal's compounds are usually off by 0.1 eV for each of its atoms, and seldom by over 0.3. Alloys and other metal-rich compounds of Fe are left out in r²SCAN+U, and one of them might lower the mixture.", "Occupations of the d shells' natural orbitals, out of 1 for each spin, with U = 2.5 eV on Fe and 1.4 eV on Ti: Fe, majority 1.00 × 3, 0.99 × 2 and minority 0.95, 0.14, 0.09, 0.05, 0.04; Ti, majority 0.30, 0.29, 0.19, 0.16 × 2 and minority 0.30, 0.29, 0.18, 0.16, 0.15.", "The electrons with a U may settle in several states, and this is the lowest that a search found in this cell. The orbitals with a U have less symmetry than the starting structure, and the atoms were free to follow."]}, "run_times": {"relaxation_and_ground_state": ["The learned potential PET-OMat, first guess at the structure, which DFT may not use (28 atoms): 13 s on 4 vCPUs (AMD EPYC).", "r²SCAN+U single point, 8 runs (28 atoms): from 21 s (36 k-points, light settings) to 1.7 min (36 k-points, spin-polarised) on 4 vCPUs (Intel Xeon), summing to 7.8 min.", "r²SCAN+U single point, 8 runs (spin-polarised, light settings): from 14 s (56 atoms, 3×3×3 k-mesh) to 57 s (56 atoms, 16 k-points) on 16 vCPUs (Intel Xeon), summing to 4.7 min.", "r²SCAN+U search for the lowest filling of the orbitals, 3 runs (spin-polarised, light settings): from 98 s (56 atoms, 4 k-points) to 12 min (28 atoms, 8 k-points) on 4 vCPUs (Intel Xeon), summing to 17 min.", "r²SCAN+U relaxation, 5 runs (spin-polarised): from 18 s (28 atoms, 36 k-points, 2 steps) to 57 s (28 atoms, 36 k-points, 8 steps) on 16 vCPUs (Intel Xeon), summing to 3.2 min.", "r²SCAN+U single point with band energies, 2 runs (56 atoms, 54 k-points, spin-polarised): 37 s (bands at 6 k-points) and 1.9 min (bands at 33 k-points) on 16 vCPUs (Intel Xeon).", "Together these used 4.4 vCPU-hours."]}}